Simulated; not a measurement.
{"formula": "Ba4PtGa4", "space_group": "P4_2/nmc", "property": "optical response and colour of a metal", "method": {"name": "r²SCAN", "program": "dft", "known_error": "In our tests on 21 metals, its reflectance near 633 nm missed the measured one by 4 percentage points in the median, but by 19 to 28 in copper, TiN and AuAl₂, and in an earlier test by 38 in VN."}, "notes": ["The spectrum is that of independent particles, without local fields or spin–orbit coupling. The free electrons' damping isn't calculated, but taken as 0.1 eV. The transitions between bands are smeared by 0.1 eV, and their lifetimes, which would smooth peaks and dips, are left out.", "A reflectance is a flat surface's at normal incidence, and the colour is that of its mirror reflection in daylight. They and ε are means over polarisations. The film is free-standing and has that mean ε, and the sunlight is AM1.5G. The sphere is far smaller than the wavelength, and a value for a range is a mean over photon energy."], "caution": "Some of these results are doubtful; see the notes after them.", "values": {"unscreened_plasma_energy_of_free_electrons_eV": null, "polarisation_of_plasmon_and_onset": "none, as they are those of the mean ε", "lowest_plasmon_eV": null, "interband_onset_eV": null, "reflectance_percent": {"450 nm": 53, "550 nm": 53, "633 nm": 51, "650 nm": 51}, "permittivity_at_633_nm": {"ε1": 4.1, "ε2": 20}, "interband_ε2": {"0.5 eV": 32, "0.75 eV": 19, "1 eV": 28, "1.25 eV": 23, "1.5 eV": 22, "2 eV": 20, "3 eV": 11, "5 eV": 3.8}, "colour_CIELAB": {"L*": 78, "a*": -2, "b*": 0, "C*": 2}, "sunlight_absorbed_by_an_opaque_piece_percent": 48, "daylight_through_a_10_nm_film_percent": 23, "width_of_hyperbolic_range_eV": 0.0, "absorption_of_a_small_sphere_in_water_um2_per_um3": {"400 to 700 nm": 17, "700 to 1350 nm": 4.5}, "mean_interband_ε2_from_800_to_2500_nm": 24}, "structure": {"origin_choice": 2, "cell": {"a": 9.504, "c": 6.487}, "sites": [["Ba", "8g", 0.25, 0.0431, 0.0808], ["Pt", "2a", 0.75, 0.25, 0.75], ["Ga", "8g", 0.25, 0.6, 0.6081]], "relaxed_in": "r²SCAN", "starting_structure": "a calculated one from the Alexandria database"}, "ground_state": {"method": "r²SCAN", "program": "dft", "energy_above_hull_meV_per_atom": 68, "magnetic_order": "none"}, "notes_on_the_results": {"notes": ["In this method it is a semimetal, whose few free carriers depend on how the Fermi level is smeared. Their plasma energy comes out about 0.9 eV (0.9 across c and 0.8 along c), which is too rough to count as a value, and the plasmon gets none either.", "Up to 8 eV, the mean ε₂ of the transitions between bands has local peaks of 33 at 0.6 eV and 29 at 1.1 eV. It is already over 1 at 0.3 eV, the lowest energy that is looked at, so no onset is given.", "At 633 nm, depending on the polarisation, it reflects 50% across c and 54% along c, a contrast of 4 points.", "The absorption of a small sphere of it in water has no strong, clear peak between 0.5 and 5 eV, but rises to 134 μm² per μm³ by 5 eV. The sphere's plasmon needs ε₁ near −3.5 and a small ε₂.", "From 2.08 eV to 2.37 eV, ε₁ is negative for one polarisation and positive for another. But to count as hyperbolic it has to be larger in size than ε₂ in both, and no such range is 0.05 eV wide. Within that stretch it comes nearest at 2.22 eV, where ε is 3.5 + 20i across c and −3.6 + 20i along c."]}, "run_times": {"this_property": ["r²SCAN single point with independent-particle optics (18 atoms, 175 k-points, 316 bands, k·p interpolation between the k-points): 69 s on 16 vCPUs (AMD EPYC)."]}}